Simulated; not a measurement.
{"formula": "Mg2RhPd", "space_group": "Fm-3m", "property": "optical response and colour of a metal", "method": {"name": "r²SCAN", "program": "dft", "known_error": "In our tests on 21 metals, its reflectance near 633 nm missed the measured one by 4 percentage points in the median, but by 19 to 28 in copper, TiN and AuAl₂, and in an earlier test by 38 in VN."}, "notes": ["The spectrum is that of independent particles, without local fields or spin–orbit coupling. The free electrons' damping isn't calculated, but taken as 0.1 eV. The transitions between bands are smeared by 0.1 eV, and their lifetimes, which would smooth peaks and dips, are left out.", "A reflectance is a flat surface's at normal incidence, and the colour is that of its mirror reflection in daylight. They and ε are means over polarisations. The film is free-standing and has that mean ε, and the sunlight is AM1.5G. The sphere is far smaller than the wavelength, and a value for a range is a mean over photon energy.", "The lowest plasmon is taken as the first energy at which ε₁ rises through zero with an ε₂ under 2, or under 5 if that zero is sharp. The strongest peak of energy loss can lie far higher."], "values": {"unscreened_plasma_energy_of_free_electrons_eV": 5.73, "lowest_plasmon_eV": 6.8, "interband_onset_eV": null, "reflectance_percent": {"450 nm": 52, "550 nm": 58, "633 nm": 62, "650 nm": 62}, "permittivity_at_633_nm": {"ε1": -7.9, "ε2": 17}, "interband_ε2": {"0.5 eV": 14, "0.75 eV": 18, "1 eV": 24, "1.25 eV": 28, "1.5 eV": 25, "2 eV": 16, "3 eV": 9.7, "5 eV": 5.2}, "plasmonic_quality_−ε1/ε2_at_633_nm": 0.46, "colour_CIELAB": {"L*": 81, "a*": 0, "b*": 5, "C*": 5}, "sunlight_absorbed_by_an_opaque_piece_percent": 37, "daylight_through_a_10_nm_film_percent": 29, "absorption_of_a_small_sphere_in_water_um2_per_um3": {"400 to 700 nm": 21, "700 to 1350 nm": 5.4}, "mean_interband_ε2_from_800_to_2500_nm": 23}, "structure": {"cell": {"a": 6.226}, "sites": [["Mg", "8c", 0.25, 0.25, 0.25], ["Rh", "4a", 0, 0, 0], ["Pd", "4b", 0.5, 0.5, 0.5]], "relaxed_in": "r²SCAN", "starting_structure": "a calculated one from the Open Quantum Materials Database"}, "ground_state": {"method": "r²SCAN", "program": "dft", "energy_above_hull_meV_per_atom": 0, "magnetic_order": "none"}, "notes_on_the_results": {"notes": ["With the transitions between bands, the lowest plasmon lies at 6.80 eV, where the mean ε₁ rises through zero and ε₂, with the free electrons' part, is 1.9.", "Up to 8 eV, the mean ε₂ of the transitions between bands has a local peak of 28 at 1.2 eV. It is already over 1 at 0.3 eV, the lowest energy that is looked at, so no onset is given. A clear window, in which it stays under 1 just above the plasmon, is looked for only where the plasmon lies under 5 eV.", "The absorption of a small sphere of it in water has no strong, clear peak between 0.5 and 5 eV, but rises to 95 μm² per μm³ by 5 eV. The sphere's plasmon needs ε₁ near −3.5 and a small ε₂."]}, "run_times": {"this_property": ["r²SCAN single point with independent-particle optics (4 atoms, 1,024 k-points, 58 bands, k·p interpolation between the k-points): 26 s on 4 vCPUs (AMD EPYC)."]}}